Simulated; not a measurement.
{"formula": "CuIn2PS2", "space_group": "I-4m2", "property": "point defect", "of": {"defect": "P on S's site"}, "method": {"name": "r²SCAN supercell at one k-point, searched from several starting structures in PBEsol, corrected for its size, and set against HSE06's band edges", "program": "VASP 6.6.1, with our DFT code for the band edges and the permittivity, and pydefect 0.10.1 for the correction", "known_error": "This sort of defect wasn't checked systematically, but donors' levels deeper than 0.1 eV were 0.4 eV from measured ones on average, and anion vacancies' 0.6 eV, and localised holes were up to 0.8 eV too deep; formation energies were 0.5 eV off for Schottky and Frenkel pairs, nearly all in halides, and a like calculation of neutral oxygen vacancies was 0.8 eV off."}, "notes": ["Charges from +1 to −1 were calculated, in a supercell of 54 atoms whose images lie 12.0 Å apart. There, at one mean-value k-point, away from Γ, VASP relaxed nine defect structures with PBEsol, and then, with r²SCAN, the best at each charge that the defect held. A relaxation stops, often at its first step in the second functional, once it is predicted to gain under 4 meV more in the first or 8 meV in the second, and that gain is counted. One that runs out of steps may have up to 50 meV left. The size correction (after Kumagai and Oba) uses a static permittivity of 11.1 to 11.8 by axis, from our DFT code's perturbation theory with r²SCAN. That functional gives this crystal a direct gap of only 0.22 eV, so the permittivity is a rough one, from a coarse k-mesh that avoids the points of high symmetry.", "Only the nearest neighbours are listed, so longer bonds may be left out.", "The remaining notes are on the crystal's structure and ground state.", "r²SCAN puts Cu's and Ag's filled d levels too high, so such a compound's gap is typically 0.6 to 1.1 eV too narrow, and can close."], "caution": "Some of these results are doubtful; see the notes after them.", "values": {"host_band_gap_eV": 0.98, "stable_charges": [0, -1], "further_charges_may_be_stable": true, "transition_levels": [{"charges": "0/-1", "above_valence_band_eV": null, "below_conduction_band_eV": null}], "formation_energy_with_fermi_level_at_valence_band_top_eV": {"0": null, "-1": 1.4}, "formation_energy_with_fermi_level_in_mid_gap_eV": null, "growth_for_these_energies": {"favours_the_defect": "most", "chemical_potentials_from_elements_at_0_K_eV": {"P": -0.22, "S": -0.97}, "in_equilibrium_with": ["the phases into which the crystal would decompose, in its place", "solid InP from the Materials Project", "solid CuInS₂ from the Materials Project", "solid Cu₂P from Alexandria", "solid CuP₂ from the Materials Project"]}, "opposite_growth": {"chemical_potentials_from_elements_at_0_K_eV": {"P": -0.43, "S": -1.07}, "in_equilibrium_with": ["the phases into which the crystal would decompose, in its place", "solid InP from the Materials Project", "solid InS from the Materials Project"], "adds_to_formation_energy_eV": 0.11}, "unpaired_electrons": {"0": 1, "-1": 0}}, "structure": {"cell": {"a": 4.039, "c": 16.707}, "sites": [["Cu", "2a", 0, 0, 0], ["In", "4e", 0, 0, 0.3409], ["P", "2c", 0, 0.5, 0.25], ["S", "4f", 0, 0.5, 0.5699]], "relaxed_in": "r²SCAN", "starting_structure": "a calculated one, made by putting other elements into a structure from the Materials Project or the Crystallography Open Database and relaxing it with the learned potential PET-OMat"}, "ground_state": {"method": "r²SCAN", "program": "our DFT code", "energy_above_hull_meV_per_atom": 16, "magnetic_order": "none"}, "notes_on_the_results": {"notes": ["Aligned by the mean electrostatic potential, HSE06's valence-band top lies 0.64 eV below r²SCAN's, and its conduction-band bottom 0.10 eV above r²SCAN's, whose gap is 0.24 eV with the supercell's settings. Unless it is said below, a deep level stays put while those edges move, so its depth changes by that edge's shift.", "At the level (0/−1) the hole is localised on and around one Cu (one with 1 P and 3 S neighbours). Its energy is taken from the orbital that it empties, in the distorted cell with that orbital filled, since r²SCAN would spread it out, and moves with the valence-band top from r²SCAN to HSE06. In our tests holes that spread this far over their neighbours came out 0.2 to 0.3 eV too deep in a cell of the usual size. It isn't known whether the defect can turn positive, since no starting structure put a second hole into the first one's distortion. It isn't clear whether one of its orbitals shifts with a band edge from r²SCAN to HSE06, which leaves its acceptor level (between 0.56 and 0.89 eV above the valence-band top) and its formation energy unsettled.", "At a charge of −1, it has 2 Cu at 2.25 Å and 2 In at 2.47 Å, where S had 2 Cu at 2.33 Å and 2 In at 2.51 Å. At a charge of 0 the defect has the localised hole. 25% of its orbital is on one Cu, with 35% in all on two more Cu and 14% on one P nearby. The first Cu's bond to P, of 2.25 Å, lengthens by 0.05 Å, and its 3 bonds to S, of 2.35 Å, change by between −0.02 and +0.03 Å.", "These energies put the crystal 16 meV per atom above its competing phases of other formulas, which is within the functional's error, so it is taken as level with them, which narrows the chemical potentials' range or fixes them.", "At a charge of 0 the defect can capture an electron from the conduction-band bottom, which frees 0.41 eV. Its luminescence isn't settled, since its level (0/−1) turns on whether one of its orbitals moves with a band edge, which is in doubt, so these numbers are only for information. The atoms then move, by 1.7 amu^½ Å in mass-weighted distance, and give 0.16 eV to phonons, so the emission peaks at 0.25 eV. Of that relaxation, 0.07 eV is the correction for the cell's size, mostly for the ions' polarisation beyond it. The motion and its forces are only those within the cell. By the forces that set off that motion, the phonons' mean energy is 22 meV, and so the Huang–Rhys factor is 7.5. That makes the band 0.14 eV wide at half its height in the cold, and 0.22 eV at 300 K. The two states' parabolas cross 0.09 eV up, which is the classical barrier to capture without light. Any error in HSE06's gap passes into these energies.", "These numbers aren't settled, and are only for information. With the Fermi level at the valence-band top, the formation energy came out at 0.84 eV at a charge of 0. Counted from the valence-band top, the runs put the level (0/−1) at 0.56 eV. In mid-gap the formation energy came out at 0.84 eV."]}, "run_times": {"this_property": ["Our DFT code, r²SCAN single point (6 atoms, 64 k-points): 7 s on 4 vCPUs (AMD EPYC).", "Our DFT code, HSE06 single point with band energies, 2 runs (6 atoms, 147 k-points): 39 s (bands at 1 k-point) and 53 s (bands at 3 k-points) on 16 vCPUs (AMD EPYC).", "Our DFT code, HSE06 single point (6 atoms, 147 k-points): 48 s on 16 vCPUs (Intel Xeon).", "Our DFT code, r²SCAN single point with band energies (6 atoms, 147 k-points, bands at 4 k-points): 7 s on 4 vCPUs (AMD EPYC).", "Our DFT code, r²SCAN DFPT permittivity and Born charges with their ground state (6 atoms, 64 k-points): 2.6 min on 4 vCPUs (AMD EPYC).", "Our DFT code, r²SCAN DFPT Γ-point phonons with their ground state (6 atoms, 64 k-points): 11 min on 4 vCPUs (AMD EPYC).", "pydefect, finite-size charge corrections, 14 runs: 2 to 3 s each on 4 vCPUs, summing to 30 s.", "Its runs, timed or not, include those on the perfect crystal, and any on an element, but not those behind its hull of competing phases."]}}